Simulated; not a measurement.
{"property": "adsorption energy", "adsorbate": "GeMe4", "adsorbate_name": "tetramethylgermane", "adsorbate_formula": "C4H12Ge", "surface": "bare Cu(111)", "series": ["Adsorption of compounds of Ge on bare Cu(111), changing the ligands", "Adsorption of the compounds MMe4 on bare Cu(111), changing the central atom M", "Adsorption of GeMe4 on the metals, nitrides and oxides that meet in selective deposition, changing the surface"], "definition": "The energy of the slab with one adsorbate, less those of the relaxed clean slab and the free adsorbate, so that a negative one means binding. It has no zero-point, thermal or spin–orbit term.", "method": "Plane-wave PAW DFT, with a dipole correction and Gaussian smearing of 0.2 eV, extrapolated to none. r²SCAN+rVV10 relaxed the slabs at a cutoff of 570 eV with a shifted 2×2 mesh, and their energies are single points with a shifted 4×4 mesh. rev-vdW-DF2 and vdW-DF2 each relaxed the lowest structure and its references again, with no search of its own (so a looser form may be lower in it) and with the slab scaled to its own lattice, at 510 eV (570 for vdW-DF2). The free adsorbate is in a box, at Γ with 0.01 eV of smearing, relaxed from a conformer that the learned potential OrbMol chose. The DFT code's cutoffs are the middle of a smooth edge, and its single points have its search for lower electronic states. The slab's runs have no spin.", "slab": "The slab was cut from the bulk crystal, with 4 atomic layers. The lowest 2 are held at the bulk's places. Its cell has 64 Cu, and one adsorbate on one side, which is 1.14 per nm².", "search": "The learned potential PET-MAD with D3 and another learned potential proposed poses from 240 starts and 48 further moves. DFT took a few steps in 10 trials, and went on to relax 4. The search was for the whole molecule, and didn't look for its reactions, whose products may lie much lower. Starts were put in contact, so a barrier may lie between the gas and a structure here.", "known_errors": "Against 16 measured energies of NH₃ and small organic molecules on Cu, Ag, Au and Pt, r²SCAN+rVV10 failed our check. It missed them by 0.22 eV on average (31% of their mean), always binding too strongly, and changes between like cases by 0.22 eV (42%). The other methods' errors in the energies were 11% in rev-vdW-DF2, 34% in vdW-DF2 and 55% in RPBE (4 cases). None of those adsorbates had Ge. Against the RPA on its own structures, on Cu, Ru, Mo and TiN, r²SCAN+rVV10 bound molecules more strongly by 0.42 eV on average (44%, in 38 cases), and atoms and radicals by 0.45 eV (12%, in 17). rev-vdW-DF2 did so by 21% and 13%. In 70 random cases, two searches that were at least as thorough as this one differed by over 0.05 eV in five (by up to 1.2 eV, or about 50%), and in a sixth only one of them found a minimum with the molecule whole. So a lower structure is missed in a few per cent or more. In 25 cases, 1.3 to 2 times the area moved the energy by 0.02 eV on average (1%), and 0.19 at most. On ten metallic faces two more held layers moved CO's and O's energies by 0.06 eV on average (2%), and by 0.13 at most.", "adsorption_energy_eV": {"r²SCAN+rVV10": -0.47, "rev-vdW-DF2": -0.37, "vdW-DF2": -0.36}, "agreement": "The 3 functionals agree on the sign. They span 0.11 eV, or 23% of r²SCAN+rVV10's value.", "in_r²SCAN+rVV10": {"geometry": {"about": "A bond here is a distance within 0.4 Å of the sum of two covalent radii, or 0.3 Å with H.", "binding": "No atom of it is within bonding distance of the surface, and it has no ordinary hydrogen bond.", "pair_that_comes_nearest_to_a_bond_ang": {"adsorbate H to surface Cu": 2.34}, "height_of_its_lowest_C_over_the_outermost_Cu_ang": 3.36, "largest_move_in_the_slab_but_for_H_ang": {"Cu": 0.01}, "shortest_distance_to_its_periodic_images_ang": 5.07}, "parts_of_the_energy_eV": {"straining_the_slab": 0.0, "straining_the_adsorbate": 0.01, "between_its_periodic_images_without_the_slab": -0.01, "joining_the_two_in_those_shapes": -0.47}, "rVV10's_term_within_the_whole_eV": -0.37, "bader_charges_e": {"net_on_the_adsorbate's_atoms": -0.04}, "dipole_of_the_free_adsorbate_debye": 0.0, "work_function_clean_and_covered_eV": [4.93, 4.47], "d_band_centre_of_the_clean_site_from_the_fermi_level_eV": {"Cu": -2.6}, "structure": {"about": "In Å, from the slab's nearest atom, with z along the outward normal.", "cell_ang": [[10.07, 0.0, 0.0], [-5.035, 8.721, 0.0], [0.0, 0.0, 27.0]], "adsorbate": ["Ge 1.48 0.63 4.08", "C 1.51 2.45 3.37", "H 2.28 3.06 3.85", "H 0.54 2.94 3.49", "H 1.74 2.42 2.29", "C 1.35 0.70 6.03", "H 0.43 1.21 6.33", "H 1.34 -0.31 6.45", "H 2.20 1.24 6.45", "C -0.05 -0.34 3.36", "H -0.98 0.22 3.48", "H -0.16 -1.32 3.82", "H 0.10 -0.50 2.28", "C 3.13 -0.28 3.56", "H 4.01 0.24 3.95", "H 3.21 -0.30 2.47", "H 3.14 -1.31 3.92"], "nearest_atoms_of_the_slab": ["Cu 0.00 0.00 0.00", "Cu 1.26 2.18 0.00", "Cu 2.52 0.00 -0.01", "Cu 1.26 -2.18 -0.01", "Cu 3.78 2.18 -0.01", "Cu 5.04 0.00 0.00", "Cu 2.52 4.37 0.00", "Cu -1.26 -2.18 0.00", "Cu 3.78 -2.18 0.00", "Cu 0.00 4.37 0.00", "Cu -2.52 0.00 0.00", "Cu -1.26 2.18 0.00"]}}, "as_the_other_functionals_relaxed_it": {"rev-vdW-DF2": {"lattice_longer_by_percent": 1.3, "distance_from_its_H_to_Cu_ang": 2.48}, "vdW-DF2": {"lattice_longer_by_percent": 5.4, "distance_from_its_H_to_Cu_ang": 2.74}}, "orbital_levels_from_the_vacuum_eV": {"about": "An empty level within 1.2 eV of the vacuum is left out.", "r²SCAN+rVV10": {"free_adsorbate": {"highest_filled": -7.03}}}, "runs_below": "They are those on the slab with its adsorbate, and any that ran out of memory. The references' had like inputs, and are left out with their warnings. The first steps were stopped after six on purpose, which the DFT code can call a failure.", "run_times": ["relaxations with a learned potential, and not DFT (81 atoms): 24 s on one shared H100.", "search for poses with the learned potential PET-MAD-S 1.6.0 and D3 (81 atoms): 1,411 s on 16 vCPUs (AMD EPYC).", "r²SCAN+rVV10 first steps from several poses in the DFT code, 3 runs (81 atoms): 513 to 1,096 s each on 8 vCPUs (AMD EPYC).", "r²SCAN+rVV10 relaxation, 3 runs (81 atoms): 67 to 125 s each on 8 vCPUs (AMD EPYC).", "r²SCAN+rVV10 single point, 5 runs (81 atoms): 297 to 603 s each on 16 vCPUs (AMD EPYC, Intel Xeon).", "rev-vdW-DF2 relaxation (81 atoms): 194 s on 8 vCPUs (AMD EPYC).", "rev-vdW-DF2 single point (81 atoms): 74 s on 16 vCPUs (AMD EPYC).", "vdW-DF2 relaxation (81 atoms): 420 s on 8 vCPUs (Intel Xeon).", "vdW-DF2 single point (81 atoms): 145 s on 16 vCPUs (AMD EPYC)."]}